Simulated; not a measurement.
{"formula": "CsK2CuS2", "space_group": "Pnnm", "property": "electric field gradients and quadrupole couplings", "method": {"name": "r²SCAN+rVV10", "program": "dft", "known_error": "In our tests on 74 crystals, 83 quadrupole couplings of various elements lay typically 10% from the measured ones, and within 25% four times in five, though small ones can be far off."}, "notes": ["The gradients are for atoms at rest. Vzz is the tensor's principal value of largest size. A coupling is the size of eQVzz/h, for the isotope's tabulated quadrupole moment Q (Stone, IAEA, INDC(NDS)-0833, 2021).", "The remaining notes are on the crystal's structure and ground state.", "r²SCAN+rVV10 puts Cu's and Ag's filled d levels too high, so such a compound's gap is typically 0.6 to 1.1 eV too narrow, and can close."], "structure": {"cell": {"a": 7.81, "b": 8.174, "c": 5.689}, "sites": [["Cs", "2a", 0, 0, 0], ["K", "4g", 0.3932, 0.2405, 0], ["Cu", "2c", 0, 0.5, 0], ["S", "4g", 0.2425, 0.6149, 0]], "relaxed_in": "r²SCAN+rVV10", "starting_structure": "a calculated one from the Alexandria database"}, "values": {"sites": {"Cs": {"Vzz_1e21_V_per_m2": 5.46, "asymmetry": 0.0, "isotope": "133Cs", "quadrupole_coupling_size_MHz": 0.453, "highest_NQR_line_MHz": 0.097}, "K": {"Vzz_1e21_V_per_m2": -1.03, "asymmetry": 0.38, "isotope": "39K", "quadrupole_coupling_size_MHz": 1.5, "highest_NQR_line_MHz": 0.766}, "Cu": {"Vzz_1e21_V_per_m2": -10.7, "asymmetry": 0.04, "Vzz_axis": "towards a neighbouring S", "isotope": "63Cu", "quadrupole_coupling_size_MHz": 56.9, "highest_NQR_line_MHz": 28.5}, "S": {"Vzz_1e21_V_per_m2": 4.09, "asymmetry": 0.08, "isotope": "33S", "quadrupole_coupling_size_MHz": 6.86, "highest_NQR_line_MHz": 3.43}}}, "ground_state": {"method": "r²SCAN+rVV10", "program": "dft", "energy_above_hull_meV_per_atom": 4, "magnetic_order": "none"}, "notes_on_the_results": {"notes": ["Among the atoms of Cu, Vzz lies along 2 different directions.", "By Löwdin's projections, Cu's d orbitals hold 9.76 electrons, and dxy + dx²−y² − (dxz + dyz)/2 − dz² is +0.20, with z along the axis of Vzz. These counts move charge from anions to cations, so they compare only between sites with like neighbours, and to about 0.03 electron. A positive imbalance makes Vzz more positive, but uneven p orbitals, which aren't counted, often outweigh it."]}, "run_times": {"this_property": ["r²SCAN+rVV10 single point with electric field gradients (12 atoms, 120 k-points): 43 s on 4 vCPUs (Intel Xeon).", "r²SCAN+rVV10 single point (12 atoms, 120 k-points): 55 s on 4 vCPUs (Intel Xeon).", "Together these used 6.5 vCPU-minutes."]}}